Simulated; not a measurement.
{"material": "amorphous SiO₂/largely crystalline HfO₂ with an oxide layer of 50% Dy and 50% In, at 3.6×10¹⁴ cations/cm²", "family": "thinner and thicker dipole layers between amorphous silica and largely crystalline hafnia", "design": {"dopant": "Dy", "codopant": "In", "share": 50, "cations": 4}, "added_cations_1e14_per_cm2": {"Dy": 1.81, "In": 1.81}, "method": "Learned potentials made this structure. NEP89 quenched the two films, and PET-MAD relaxed them, and then, with every mass set to 25 u, melted the middle of the stack at 5000 K, held it at 3200 K for 4.5 ps, cooled it to 1400 K in 9 ps and then to 100 K, and relaxed it. r²SCAN in our DFT code at 500 eV (PAW, Γ point, dipole correction) then relaxed it for up to 12 steps, towards 0.12 eV/Å. Atoms tagged 0 stayed where the potentials put them, and those tagged 2 moved as one body. The undoped stacks' and crystalline oxides' values were calculated beforehand in our DFT code, with the same PAW files. A threshold shift is the vacuum step of a blank, which is the same stack with a layer of HfO₂, less this stack's. The learned potential is poor for open 4f shells, so it melted Y in place of Dy, and only the DFT relaxation tells the two apart. There Dy is trivalent, with its 4f electrons held in the core, so their levels are left out of the gap. The blank's layer has as many cations as this one. What HSE06 adds to the blank is taken from a blank with eight. No cell was tested for whether bonds still join the silica to the hafnia.", "check_against_measurements": "At this dose the method failed its check. With La, Al and Y, mean shifts from the blank were 0.165 V off, where predicting no shift gives 0.166, though the three came out in the measured order. From the stack with no layer, which wasn't the check's zero, they were 0.05 V off. The measured values were interpolated or scaled from other doses, and the other elements and quantities are unchecked at this one. Measured with Dy alone, in other stacks: about −0.25 V from a 1 nm cap, of which an unknown share reached the interface (Van Elshocht et al., Journal of Vacuum Science and Technology B 27, 209, 2009). No measured shift was compared for In.", "limits": "There is no silicon channel, gate metal or fixed charge, and the layer was put at the interface by hand. The potentials have no explicit long-range electrostatics. PET-MAD's energies favour large dipoles more than r²SCAN's do, so it probably exaggerates differences between layers. The slab's free faces can set its gap. The melt's height is fixed by an assumed volume for each oxide, which the added thickness mostly repeats.", "note": "This is one small glass. Its step scatters from glass to glass by 0.6 to 1.2 V, depending on the layer, so only the mean of many is a prediction. A state's shares are as our DFT code divides it among the atoms, and another division would give other shares.", "caution": "Some of these results are doubtful; see the notes after them.", "zero_of_the_shifts": "The blank only adds HfO₂ to HfO₂, which should shift nothing, yet its vacuum step lies 0.21 ± 0.05 V from that of the stack with no layer, for an unknown cause. So the zero of these shifts is unsure by about that much, and those from the blank were mostly more negative than the measured ones. This layer's mean shift is negative from the blank and positive from the stack with no layer, so the calculation doesn't show which way it moves a threshold.", "threshold_shift_of_all_cells_V": {"mean": -0.118, "standard_error": 0.064, "cells": 128, "mean_from_the_stack_with_no_layer": 0.095}, "r2SCAN": {"vacuum_step_hafnia_less_silica_eV": -1.009, "slab_gap_eV": 3.536, "highest_filled_state_shares": {"Si": 0.0, "O": 0.94, "Hf": 0.06, "In": 0.0, "Dy": 0.0}, "lowest_empty_state_shares": {"Si": 0.03, "O": 0.53, "Hf": 0.11, "In": 0.3, "Dy": 0.03}, "threshold_shift_V": -0.347, "largest_force_left_eV_per_angstrom": 0.089, "dopants": {"Dy": {"effective_coordination_number": 5.1, "oxygen_bond_angstrom": 2.258, "share_of_its_oxygens_on_Si": 0.4, "share_of_its_oxygens_on_Hf": 0.8}, "In": {"effective_coordination_number": 4.11, "oxygen_bond_angstrom": 2.09, "share_of_its_oxygens_on_Si": 0.33, "share_of_its_oxygens_on_Hf": 0.78}}, "Si_O_Si_bridges": 43, "oxygens_on_one_Si": 10, "O_O_bonds": 0}, "structure_from_the_learned_potentials": {"cell_angstrom": [10.5, 10.5, 28.0], "elements": "Si Si O O O O Si Si O Si Si Si O O Si O O O O O Si Si Si O Si Si O O Si Si O Si O O O O O Si Si O O O O O O O O O O O Si O Si O O O Si O O O Si O O O O O O O O Si Si O O O O O O O O Hf Hf O Hf Hf O O Hf O O Hf Hf O O O Hf O O O O O O O Hf O O Hf Hf Hf Hf O O Hf Hf O O O Hf Hf O O O O O O Hf O O Hf Hf O O O O Hf O O Hf O O O Hf O Hf O O O O In In Dy O Dy O O", "tags": "0101000101110111110101010110000011101111000110111011010110100001100110101222221122222221122112121212111111122221122122211121221212122111112211111111111111", "positions_angstrom": [[0.085, 1.847, 6.383], [0.94, 7.977, 9.373], [5.733, 1.923, 9.046], [1.509, 2.986, 11.352], [9.48, 2.924, 5.752], [9.494, 8.159, 6.323], [8.336, 3.964, 6.379], [0.934, 6.962, 12.163], [6.788, 7.422, 6.094], [3.094, 3.149, 11.495], [6.937, 1.547, 10.082], [3.883, 0.404, 12.962], [6.843, 3.628, 5.804], [3.78, 7.186, 11.712], [4.678, 8.462, 11.242], [3.492, 4.5, 12.35], [6.181, 8.45, 11.841], [10.068, 6.695, 13.064], [8.656, 5.58, 6.275], [9.115, 5.197, 15.08], [0.212, 9.227, 6.674], [0.267, 3.998, 11.282], [4.4, 2.756, 8.651], [9.678, 3.401, 12.368], [8.275, 7.118, 6.755], [8.701, 7.242, 9.864], [1.079, 8.157, 11.039], [4.267, 8.167, 5.312], [3.259, 9.254, 6.062], [3.869, 7.798, 8.43], [1.657, 8.867, 5.951], [5.261, 3.991, 6.066], [8.001, 2.22, 13.934], [8.183, 6.202, 11.018], [1.926, 7.3, 13.444], [4.216, 2.88, 5.44], [3.977, 9.836, 11.742], [7.452, 9.453, 11.543], [7.213, 5.965, 12.334], [3.734, 3.28, 10.019], [1.594, 2.156, 5.834], [10.28, 0.24, 6.187], [2.362, 7.375, 8.858], [4.805, 8.23, 9.658], [2.973, 10.242, 14.17], [8.092, 7.309, 8.376], [8.412, 1.534, 9.413], [3.533, 1.833, 12.301], [7.158, 2.567, 11.348], [3.715, 9.208, 7.633], [8.086, 3.106, 12.554], [8.503, 8.695, 10.549], [5.203, 6.975, 5.991], [5.788, 5.658, 11.59], [8.313, 3.641, 7.96], [8.198, 10.028, 12.81], [10.446, 5.795, 14.385], [0.012, 2.103, 7.985], [10.236, 6.896, 9.423], [4.516, 6.73, 7.431], [3.172, 1.799, 6.111], [5.078, 5.465, 5.366], [3.427, 1.845, 7.722], [0.958, 5.473, 11.44], [9.971, 3.785, 9.9], [3.462, 0.288, 5.555], [4.916, 3.97, 7.678], [4.382, 3.356, 15.306], [6.67, 0.088, 10.665], [9.313, 2.744, 8.853], [4.415, 5.859, 12.384], [0.502, 9.185, 8.293], [0.398, 9.942, 18.546], [4.296, 4.238, 20.875], [1.82, 2.483, 22.633], [4.629, 5.988, 22.687], [9.878, 2.481, 22.688], [1.82, 5.986, 22.634], [2.948, 2.452, 19.025], [9.465, 6.072, 17.004], [3.186, 9.485, 21.16], [7.068, 9.487, 22.632], [5.774, 7.734, 22.262], [0.522, 4.23, 22.262], [4.296, 0.736, 20.876], [1.768, 7.736, 20.674], [0.521, 7.732, 22.261], [2.929, 9.296, 19.056], [5.421, 3.642, 18.325], [0.524, 0.731, 22.263], [8.437, 9.484, 21.16], [7.454, 4.499, 13.018], [4.169, 8.431, 15.673], [9.548, 0.733, 20.875], [2.067, 0.594, 18.569], [7.019, 7.732, 20.674], [4.629, 6.115, 16.517], [1.82, 9.483, 22.633], [2.447, 3.981, 16.996], [7.07, 5.987, 22.634], [7.547, 3.605, 16.45], [0.505, 5.958, 18.537], [4.112, 2.674, 17.268], [0.501, 1.992, 18.342], [7.502, 6.868, 16.62], [0.988, 7.926, 18.701], [1.215, 4.006, 18.536], [3.185, 5.988, 21.16], [5.771, 0.734, 22.262], [4.628, 9.484, 22.687], [7.066, 2.483, 22.632], [1.744, 8.614, 14.987], [7.498, 7.873, 18.502], [9.879, 5.982, 22.685], [1.768, 4.235, 20.677], [7.16, 6.911, 13.642], [8.435, 2.481, 21.161], [8.436, 5.982, 21.16], [4.626, 2.488, 22.688], [9.57, 7.894, 17.836], [8.992, 0.908, 16.339], [9.978, 4.098, 17.386], [9.546, 4.23, 20.876], [8.103, 5.858, 18.91], [3.186, 2.487, 21.16], [7.018, 0.734, 20.676], [8.32, 2.38, 19.032], [5.771, 4.236, 22.263], [7.297, 3.966, 18.417], [7.016, 4.236, 20.677], [6.616, 9.264, 15.371], [1.769, 0.737, 20.675], [9.547, 7.733, 20.873], [3.916, 7.511, 17.755], [8.21, 9.676, 19.036], [3.062, 6.271, 19.023], [4.799, 10.34, 15.621], [0.072, 9.478, 14.848], [4.297, 7.736, 20.873], [9.878, 9.482, 22.687], [9.308, 0.738, 18.29], [5.68, 1.376, 16.585], [5.996, 7.236, 15.283], [5.666, 8.362, 18.074], [2.034, 8.111, 16.983], [5.234, 0.728, 13.847], [0.971, 4.532, 14.319], [8.561, 9.939, 14.801], [6.289, 2.671, 15.036], [3.059, 5.04, 15.123], [3.234, 0.731, 16.906], [9.534, 3.063, 15.548], [0.46, 6.759, 15.612], [4.64, 6.124, 13.958]]}, "structure_after_r2SCAN": {"cell_angstrom": [10.5, 10.5, 28.0], "elements": "Si Si O O O O Si Si O Si Si Si O O Si O O O O O Si Si Si O Si Si O O Si Si O Si O O O O O Si Si O O O O O O O O O O O Si O Si O O O Si O O O Si O O O O O O O O Si Si O O O O O O O O Hf Hf O Hf Hf O O Hf O O Hf Hf O O O Hf O O O O O O O Hf O O Hf Hf Hf Hf O O Hf Hf O O O Hf Hf O O O O O O Hf O O Hf Hf O O O O Hf O O Hf O O O Hf O Hf O O O O In In Dy O Dy O O", "tags": "0101000101110111110101010110000011101111000110111011010110100001100110101222221122222221122112121212111111122221122122211121221212122111112211111111111111", "positions_angstrom": [[0.085, 1.847, 6.383], [0.938, 7.975, 9.364], [5.733, 1.923, 9.046], [1.498, 2.956, 11.354], [9.48, 2.924, 5.752], [9.494, 8.159, 6.323], [8.336, 3.964, 6.379], [0.949, 6.925, 12.108], [6.788, 7.422, 6.094], [3.083, 3.128, 11.474], [6.946, 1.543, 10.06], [3.875, 0.37, 12.898], [6.843, 3.628, 5.804], [3.782, 7.181, 11.659], [4.686, 8.459, 11.203], [3.497, 4.485, 12.31], [6.173, 8.46, 11.83], [10.08, 6.622, 12.984], [8.656, 5.58, 6.275], [9.13, 5.067, 14.958], [0.212, 9.227, 6.674], [0.28, 3.995, 11.251], [4.4, 2.756, 8.651], [9.665, 3.438, 12.324], [8.275, 7.118, 6.755], [8.713, 7.232, 9.851], [1.072, 8.156, 11.021], [4.267, 8.167, 5.312], [3.259, 9.254, 6.062], [3.869, 7.798, 8.43], [1.657, 8.867, 5.951], [5.261, 3.991, 6.066], [8.014, 2.189, 13.847], [8.196, 6.171, 10.977], [1.949, 7.212, 13.384], [4.216, 2.88, 5.44], [3.962, 9.836, 11.648], [7.457, 9.444, 11.524], [7.208, 5.948, 12.277], [3.711, 3.284, 9.998], [1.594, 2.156, 5.834], [10.28, 0.24, 6.187], [2.362, 7.375, 8.858], [4.842, 8.216, 9.627], [2.97, 10.176, 14.081], [8.092, 7.309, 8.376], [8.423, 1.522, 9.396], [3.536, 1.818, 12.275], [7.153, 2.594, 11.292], [3.715, 9.208, 7.633], [8.079, 3.116, 12.503], [8.507, 8.679, 10.537], [5.203, 6.975, 5.991], [5.791, 5.663, 11.501], [8.313, 3.641, 7.96], [8.218, 10.0, 12.789], [10.46, 5.691, 14.286], [0.012, 2.103, 7.985], [10.244, 6.885, 9.396], [4.516, 6.73, 7.431], [3.172, 1.799, 6.111], [5.078, 5.465, 5.366], [3.427, 1.845, 7.722], [1.005, 5.457, 11.353], [9.99, 3.79, 9.869], [3.462, 0.288, 5.555], [4.916, 3.97, 7.678], [4.38, 3.245, 15.19], [6.689, 0.088, 10.653], [9.313, 2.744, 8.853], [4.423, 5.845, 12.305], [0.502, 9.185, 8.293], [0.361, 9.815, 18.406], [4.236, 4.097, 20.745], [1.759, 2.342, 22.502], [4.568, 5.847, 22.556], [9.818, 2.34, 22.557], [1.759, 5.844, 22.503], [2.917, 2.327, 18.896], [9.422, 5.93, 16.883], [3.125, 9.344, 21.029], [7.008, 9.346, 22.501], [5.713, 7.593, 22.131], [0.462, 4.089, 22.132], [4.236, 0.595, 20.745], [1.708, 7.595, 20.544], [0.461, 7.591, 22.131], [2.893, 9.167, 18.931], [5.374, 3.548, 18.191], [0.464, 0.59, 22.132], [8.376, 9.343, 21.029], [7.412, 4.487, 12.968], [4.11, 8.355, 15.59], [9.488, 0.592, 20.744], [2.03, 0.468, 18.442], [6.958, 7.59, 20.544], [4.585, 6.019, 16.412], [1.759, 9.342, 22.502], [2.424, 3.866, 16.856], [7.01, 5.846, 22.504], [7.568, 3.509, 16.348], [0.446, 5.832, 18.43], [4.073, 2.562, 17.15], [0.475, 1.868, 18.221], [7.472, 6.722, 16.504], [0.914, 7.799, 18.587], [1.199, 3.899, 18.404], [3.124, 5.846, 21.03], [5.711, 0.593, 22.132], [4.567, 9.343, 22.556], [7.006, 2.342, 22.501], [1.757, 8.508, 14.933], [7.461, 7.746, 18.372], [9.819, 5.841, 22.554], [1.708, 4.093, 20.546], [7.173, 6.902, 13.576], [8.375, 2.34, 21.03], [8.375, 5.841, 21.029], [4.565, 2.347, 22.557], [9.518, 7.766, 17.697], [8.969, 0.812, 16.244], [9.976, 3.974, 17.26], [9.486, 4.089, 20.745], [8.059, 5.723, 18.785], [3.125, 2.346, 21.029], [6.958, 0.593, 20.545], [8.274, 2.255, 18.908], [5.71, 4.095, 22.133], [7.247, 3.841, 18.302], [6.956, 4.095, 20.546], [6.608, 9.173, 15.313], [1.708, 0.596, 20.544], [9.486, 7.592, 20.742], [3.872, 7.386, 17.674], [8.175, 9.544, 18.905], [3.018, 6.103, 18.903], [4.797, 10.244, 15.54], [0.105, 9.412, 14.791], [4.237, 7.595, 20.743], [9.818, 9.341, 22.556], [9.274, 0.619, 18.192], [5.668, 1.278, 16.505], [5.968, 7.162, 15.213], [5.639, 8.243, 17.914], [1.999, 7.956, 16.901], [5.243, 0.647, 13.767], [0.995, 4.443, 14.205], [8.578, 9.814, 14.759], [6.298, 2.568, 14.962], [3.083, 4.934, 15.0], [3.206, 0.618, 16.787], [9.577, 2.937, 15.426], [0.437, 6.663, 15.514], [4.663, 6.082, 13.876]]}, "notes_on_the_results": {"known_limit": "Where our DFT code holds a lanthanide's 4f shell in the core, it uses pslibrary's PAW files with an added f projector. That projector was set by agreement with VASP, so a repeat in VASP isn't wholly independent. "}, "run_times": ["melt and quench of 2 cells with the learned potential PET-MAD, 64 runs (154 atoms): 1,740 to 5,097 s each on 4 vCPUs (AMD EPYC, Intel Xeon).", "r²SCAN relaxation in our DFT code, 128 runs (154 atoms): 79 to 1,364 s each on 16 vCPUs (AMD EPYC, Intel Xeon).", "HSE06 single point in our DFT code, 4 runs (154 atoms): 399 to 471 s each on 16 vCPUs (AMD EPYC)."]}